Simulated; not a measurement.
{"property": "formation energy and charge levels of a defect in a 2D semiconductor or insulator", "host": "monolayer MoSe₂ (2H)", "formula": "MoSe2", "defect": "an adatom of Au", "symbol": "Au_ad", "series": ["Adatoms on monolayer MoSe₂, with what is put in changing", "Monolayers with Au as an adatom, with the host changing"], "method": "Plane-wave PAW DFT in our DFT code, on a free-standing monolayer that repeats only in its plane, with no symmetry and no vibrations. r²SCAN+rVV10 made 88 rough relaxations in a cell of 48 sites at one k-point, from different sites, remade bonds, random moves and net spins, and from the lowest neutral shapes among 120 relaxations in the learned potential PET-MAD and in another. r²SCAN+rVV10 relaxed the lowest few at each charge in the main cell of 108 sites at Γ, and HSE06, which has no dispersion here, relaxed the lowest few of those, and each charge's shape at the next. r²SCAN+rVV10 also tried HSE06's lowest. rev-vdW-DF2 relaxed only r²SCAN+rVV10's lowest, or failing that HSE06's. Each of these three functionals has its own lattice, which is held. Forces were brought under 0.025 eV/Å. The charges from −2 to +2 were tried. The screened hybrid is a single point on HSE06's structure. It is r²SCAN with a share of exact exchange that follows the sheet's calculated screening, from 6% at short range to 100% at long range. Spin–orbit coupling is only in the values that name it, which are single points with any moment along the normal. Each listed charge's lowest state in the main cell was tested by our DFT code's search for lower electronic states. A charged cell is corrected to a lone defect by our own form of the dielectric-slab correction (after Komsa and others, Phys. Rev. X 4, 031044), with r²SCAN+rVV10's static polarisabilities and the far atoms' potentials.", "lab_check_and_known_error": "This kind missed its lab check for levels, sites and ionisation energies, and passed it for the type of doping. The levels were measured by tunnelling in Mo and W dichalcogenides on substrates, while these sheets are free, and are themselves uncertain by 0.1 to 0.35 eV. With spin–orbit shifts added, HSE06's one-electron levels missed 21 measured depths by 0.30 eV on average (14% of the gap, against a mark of 10%), mostly by being shallower, and ordered 87% of clearly different pairs rightly. Its charge transition levels missed 12 by 0.29 eV (15%), the screened hybrid's by 0.27 (14%), and both ordered only 55% rightly. HSE06 had the measured type of doping in 24 of 26 cases, and the site, shape or spin in 10 of 14, some of them measured on thicker crystals, and two hosts' ionisation energies missed by 3% on average. Before doubtful measurements were set aside those were 25 of 29, 10 of 15 and, for three hosts, 6%. No formation energy was checked against a measurement. In r²SCAN+rVV10, and mostly in Mo and W dichalcogenides, a cell about twice as large moved formation energies and levels by 0.02 eV on average (under 1% of the mean energy or gap), though a shallow carrier's can move by 0.2. In that functional VASP repeated 49 formation energies to 0.02 eV on average (0.7% of their mean size), and 99 levels to under 0.01 eV (0.3% of the gap). In 59 cases from across this kind, a search with three times the starts found an HSE06 state that was over 0.1 eV lower (4% of a typical gap) at 10 of 195 charges, by up to 0.85 eV, though at none in a Mo or W dichalcogenide.", "definitions": "A defect counts as named while its guests stay near their sites and no other atom leaves its own by most of a bond. Other defects of the same atoms, such as swaps, weren't searched in full. Charge transition levels are thermodynamic, between the lowest shapes and spins found at each charge, and include the weakly screened energy of charging a sheet in vacuum. Of the band gaps, only the screened hybrid's and G₀W₀'s have that energy too, so a level just beyond another method's edge (a negative depth) can be inside a free sheet's gap. The screened hybrid's depths can be a few tenths of an eV too large, as its gap is mostly wider than G₀W₀'s and lacks spin–orbit coupling. A substrate or a dielectric would narrow the gap, and make donors and acceptors shallower. A carrier spreads over the cell if its mean weight on the outer half of the atoms is over 60% of that on all. A charge that is only such a carrier isn't counted, and a method that doesn't hold a charge has no value for its levels. A defect that is positive at mid-gap acts as a donor, and one that is negative as an acceptor, while a neutral one may still be a deep trap. There two charges are given where a level lies within 0.1 eV, and a neutral defect's spread carrier counts as given up. The screening length is 2π times the in-plane polarisability. One-electron levels are Kohn–Sham eigenvalues above that method's valence band, aligned by the far atoms with no charge correction. They're among the ten bands on either side of the last filled one, less those that spread over the cell. Without spin or spin–orbit coupling each holds two electrons. HSE06's solid reservoirs have r²SCAN+rVV10's cells, which are scaled to its own minimum unless they hold layers, chains or molecules. In a limit that is rich in one of the host's elements, the monolayer sets the other's, and no further compound is considered. A method in which the monolayer is unstable against its elements has no such limits. Heights count from the bent sheet, and nearest atoms are in Å from the defect's middle, with z along the normal. Moments are Hirshfeld's. A small v is a vacancy.", "notes": ["At the charge +2, r²SCAN+rVV10 didn't hold a further hole at the defect.", "At the charge -2, r²SCAN+rVV10 didn't hold a further electron at the defect."], "host_values": {"lattice_constants_Å": {"HSE06": [3.281], "r²SCAN+rVV10": [3.304], "rev-vdW-DF2": [3.304]}, "bonds_in_HSE06_Å": {"Mo–Se": [2.51]}, "band_gap_eV": {"HSE06": 1.98, "screened hybrid": 2.44, "r²SCAN+rVV10": 1.57, "rev-vdW-DF2": 1.49, "r²SCAN+rVV10 with spin–orbit coupling": 1.46, "G₀W₀ from r²SCAN, on HSE06's structure": 2.18}, "valence_band_from_the_vacuum_eV": {"HSE06": -5.72, "screened hybrid": -5.99, "r²SCAN+rVV10": -5.58, "rev-vdW-DF2": -5.53, "r²SCAN+rVV10 with spin–orbit coupling": -5.48}, "static_screening_length_in_r²SCAN+rVV10_Å": 49.5, "carriers_trapped_by_the_perfect_sheet": {"about": "In the same cells and methods, the sheet with no defect was searched for a pair of holes or of electrons that traps itself, from joined atoms and broken bonds, and in HSE06 for a single carrier, from a few distortions. A positive depth means that they are lower trapped than in the band, and a negative one that the state is metastable. No barrier to trapping was calculated, and none of this was checked against a measurement.", "states": [{"carriers": "an electron", "structure_in_HSE06": "No bond is made or broken. The largest moment is 0.53 μB, on Mo.", "transition": "(0/-1)", "below_the_conduction_band_eV": {"HSE06": -0.29, "screened hybrid": -0.07}}]}, "formation_energy_eV_per_formula_unit": {"HSE06": -2.31, "r²SCAN+rVV10": -2.05, "rev-vdW-DF2": -1.85}}, "formation_energy_when_neutral_eV": {"from fcc Au": {"HSE06": 2.44, "r²SCAN+rVV10": 2.78, "rev-vdW-DF2": 2.43}}, "energy_released_as_the_free_neutral_atom_joins_the_sheet_eV": {"HSE06": 0.48, "r²SCAN+rVV10": 1.04, "rev-vdW-DF2": 0.94}, "charge_with_the_Fermi_level_at_mid_gap": {"HSE06": "0", "screened hybrid": "0", "r²SCAN+rVV10": "0", "rev-vdW-DF2": "0"}, "charges_stable_within_the_gap": {"HSE06": [1, 0, -1], "screened hybrid": [1, 0, -1]}, "charge_transition_levels": [{"transition": "(+1/0)", "from_the_vacuum_eV": {"HSE06": -5.35, "screened hybrid": -5.42, "r²SCAN+rVV10": -5.42, "rev-vdW-DF2": -5.49, "r²SCAN+rVV10 with spin–orbit coupling": -5.41}, "above_the_valence_band_eV": {"HSE06": 0.38, "screened hybrid": 0.56, "r²SCAN+rVV10": 0.16, "rev-vdW-DF2": 0.04, "r²SCAN+rVV10 with spin–orbit coupling": 0.07}, "below_the_conduction_band_eV": {"HSE06": 1.6, "screened hybrid": 1.87, "r²SCAN+rVV10": 1.41, "rev-vdW-DF2": 1.45, "r²SCAN+rVV10 with spin–orbit coupling": 1.39}}, {"transition": "(0/-1)", "from_the_vacuum_eV": {"HSE06": -4.01, "screened hybrid": -4.12, "r²SCAN+rVV10": -4.2, "rev-vdW-DF2": -4.38, "r²SCAN+rVV10 with spin–orbit coupling": -4.21}, "above_the_valence_band_eV": {"HSE06": 1.71, "screened hybrid": 1.87, "r²SCAN+rVV10": 1.38, "rev-vdW-DF2": 1.15, "r²SCAN+rVV10 with spin–orbit coupling": 1.27}, "below_the_conduction_band_eV": {"HSE06": 0.26, "screened hybrid": 0.57, "r²SCAN+rVV10": 0.19, "rev-vdW-DF2": 0.34, "r²SCAN+rVV10 with spin–orbit coupling": 0.19}}], "agreement_of_the_methods": "HSE06, r²SCAN+rVV10 and rev-vdW-DF2 agree on the sign of the formation energy from the elements, and span 0.35 eV, or 13% of the largest. HSE06, screened hybrid, r²SCAN+rVV10 and rev-vdW-DF2 agree on its charge at mid-gap. From the vacuum, the 4 functionals' (+1/0) levels span 0.14 eV, or 7% of HSE06's gap. From the vacuum, the 4 functionals' (0/-1) levels span 0.37 eV, or 19% of HSE06's gap.", "states": [{"charge": 1, "method": "HSE06", "net_spin_μB": 0, "structure": "One Au lies 1.95 Å beyond the sheet's outer plane of atoms, in a hollow, with 3 Se at 2.71 (×2) and 2.74 Å.", "Bader_charges_e": ["Au +0.26"], "one_electron_levels_in_the_gap_eV": {"HSE06": ["0.88: empty, 43% on Au, 29% on Se, 28% on Mo"], "r²SCAN+rVV10 with spin–orbit coupling": ["0.42 (×2): empty"]}, "charge_correction_eV": 0.82, "nearest_atoms": ["Au 0.00 0.00 3.61", "Se -0.02 -1.86 1.64", "Se 1.62 0.97 1.64", "Se -1.65 0.97 1.65", "Mo 1.63 -0.93 0.01", "Mo -1.66 -0.93 0.01", "Mo -0.02 1.93 0.01"], "next_states_found": [{"higher_by_eV": {"HSE06": 0.01}, "net_spin_μB": 0, "structure": "One Au lies 2.28 Å beyond the sheet's outer plane of atoms, in line with a site of Se along the normal, with 1 Se at 2.38 Å."}]}, {"charge": 0, "method": "HSE06", "net_spin_μB": 1, "structure": "One Au lies 2.19 Å beyond the sheet's outer plane of atoms, in a hollow, with 3 Se at 2.88 (×2) and 2.90 Å.", "largest_moments_μB": ["Au 0.57", "Mo 0.11", "Mo 0.11", "Mo 0.11"], "Bader_charges_e": ["Au -0.06"], "one_electron_levels_in_the_gap_eV": {"HSE06": ["0.61: up, filled, 49% on Au, 27% on Se, 24% on Mo", "1.46: down, empty, 42% on Au, 30% on Mo, 28% on Se"], "r²SCAN+rVV10 with spin–orbit coupling": ["0.41: filled", "0.92: empty"]}, "nearest_atoms": ["Au 0.00 0.00 3.85", "Se 0.00 -1.88 1.67", "Se -1.64 0.96 1.67", "Se 1.64 0.96 1.67", "Mo -1.64 -0.93 0.02", "Mo 1.64 -0.93 0.02", "Mo 0.00 1.91 0.02"]}, {"charge": -1, "method": "HSE06", "net_spin_μB": 0, "structure": "One Au lies 2.25 Å beyond the sheet's outer plane of atoms, in a hollow, with 3 Se at 2.91 Å.", "Bader_charges_e": ["Au -0.37"], "one_electron_levels_in_the_gap_eV": {"HSE06": ["1.23: filled, 45% on Au, 29% on Mo, 26% on Se"], "r²SCAN+rVV10 with spin–orbit coupling": ["0.91 (×2): filled"]}, "charge_correction_eV": 0.84, "nearest_atoms": ["Au 0.00 0.00 3.92", "Se 0.00 -1.88 1.71", "Se -1.64 0.95 1.71", "Se 1.64 0.95 1.71", "Mo -1.63 -0.93 0.05", "Mo 1.63 -0.93 0.05", "Mo 0.00 1.89 0.05"], "next_states_found": [{"higher_by_eV": {"HSE06": 0.13}, "net_spin_μB": 0, "structure": "One Au lies 2.30 Å beyond the sheet's outer plane of atoms, in line with a site of Mo along the normal, with 3 Se at 2.94 (×2) and 2.97 Å."}]}], "lowest_neutral_shapes_of_the_search": [{"method": "r²SCAN+rVV10, roughly, in the small cell", "above_the_lowest_eV": 0.0, "net_spin_μB": 1, "structure": "One Au lies 2.06 Å beyond the sheet's outer plane of atoms, in a hollow, with 3 Se at 2.78 and 2.80 (×2) Å."}, {"method": "r²SCAN+rVV10, roughly, in the small cell", "above_the_lowest_eV": 0.1, "net_spin_μB": 1, "structure": "One Au lies 2.06 Å beyond the sheet's outer plane of atoms, in line with a site of Mo along the normal, with 3 Se at 2.79 (×2) and 2.84 Å."}], "run_times": ["r²SCAN+rVV10 single point in our DFT code (48 atoms): 16 s on 4 vCPUs (AMD EPYC).", "r²SCAN+rVV10 rough relaxations of the search, up to eight in turn, in our DFT code, 18 runs (49 atoms): 87 to 8,189 s each on 4 vCPUs (AMD EPYC, Intel Xeon).", "relaxations with a learned potential, and not DFT (49 atoms): 9 s on one shared H100.", "relaxations with the learned potential PET-MAD, and not DFT (49 atoms): 81 s on 16 vCPUs (AMD EPYC).", "r²SCAN+rVV10 single point in our DFT code, 5 runs (108 to 109 atoms): 35 to 82 s each on 16 vCPUs (AMD EPYC).", "r²SCAN+rVV10 relaxation in our DFT code, 11 runs (109 atoms): 45 to 3,503 s each on 16 vCPUs (AMD EPYC, Intel Xeon).", "HSE06 single point in our DFT code (108 atoms): 18 s on one H200.", "HSE06 relaxation in our DFT code, 7 runs (109 atoms): 12 to 18 s each on one H200.", "HSE06 search for a lower electronic state in our DFT code, 3 runs (109 atoms): 42 to 57 s each on one H200.", "HSE06 search for a lower electronic state in our DFT code (109 atoms): 1,915 s on 32 vCPUs (Intel Xeon).", "r²SCAN+rVV10 search for a lower electronic state in our DFT code, 4 runs (109 atoms): 259 to 1,326 s each on 16 vCPUs (AMD EPYC, Intel Xeon).", "screened hybrid single point in our DFT code (108 atoms): 23 s on one H200.", "screened hybrid single point with a search for a lower electronic state in our DFT code, 3 runs (109 atoms): 43 to 100 s each on one H200.", "rev-vdW-DF2 single point in our DFT code (108 atoms): 30 s on 16 vCPUs (AMD EPYC).", "rev-vdW-DF2 relaxation with a search for a lower electronic state in our DFT code, 3 runs (109 atoms): 60 to 165 s each on 16 vCPUs (AMD EPYC).", "r²SCAN+rVV10 spin–orbit single point in our DFT code (108 atoms): 14 s on one H200.", "r²SCAN+rVV10 spin–orbit single point with a search for a lower electronic state in our DFT code, 3 runs (109 atoms): 20 to 34 s each on one H200."]}